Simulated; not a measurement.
{"formula": "GaS", "space_group": "P6_3/mmc", "property": "the elastic constants, and the bulk, shear and Young's moduli", "method": {"name": "small strains, starting from the crystal as relaxed in rev-vdW-DF2", "program": "VASP 6.6.1", "run_in": "rev-vdW-DF2", "as_run": ["VASP strained the relaxed crystal, in rev-vdW-DF2."], "by_quantity": ["bulk modulus: rev-vdW-DF2, Hill's mean"], "in_general": "The cell is strained slightly along each independent direction, its atoms are relaxed, and the elastic constants are read from the stresses, in the ground state's own method and magnetic order. The moduli are Hill's means for a dense polycrystal at 0 K. They say how a perfect crystal gives at first, and nothing of when it yields or breaks. Our DFT code, VASP or ABINIT gives the forces and stresses, and our own scripts fit the constants to them. Outside our DFT code they also relax the atoms, and they correct VASP's stress for its cutoff."}, "notes": ["VASP strained the relaxed crystal, in rev-vdW-DF2."], "caution": "Some of these results are doubtful; see the notes after them.", "structure": {"cell": {"a": 3.611, "c": 15.579}, "sites": [["Ga", "4f", "1/3", "2/3", 0.1711], ["S", "4f", "1/3", "2/3", 0.6011]], "relaxed_in": "rev-vdW-DF2", "starting_structure": "a measured one from the Crystallography Open Database"}, "values": {"bulk_modulus_in_GPa": 33, "shear_modulus_in_GPa": 21, "Young's_modulus_in_GPa": 53}, "notes_on_the_results": {"notes": ["Elastic constants in GPa (atoms relaxed under strains of about 1%, x along a and y in the plane of a and b): C₁₁ = 109, C₁₂ = 28.3, C₁₃ = 9.7, C₃₃ = 35.9, C₄₄ = 10.0.", "A polycrystal, by Hill's mean: bulk modulus 33.4 GPa, shear modulus 21.4 GPa, Young's modulus 52.8 GPa, Poisson's ratio 0.24. The crystal is so anisotropic that the mean is only a rough guide, since Reuss's and Voigt's bounds put the bulk modulus between 27.9 and 38.9 GPa and the shear modulus between 16.8 and 25.9 GPa."]}, "run_times": {"this_calculation": ["The learned potential PET-OMat, finite-difference Hessian to precondition DFT's relaxation, 5 runs (8 atoms): 9 to 13 s each on 4 vCPUs (AMD EPYC), summing to 61 s.", "VASP, rev-vdW-DF2 relaxation in a fixed cell for the elastic constants, 5 runs (8 atoms, 128 k-points): from 36 s (1 step) to 3.2 min (4 steps) on 16 vCPUs, summing to 9.4 min.", "Together these used 2.6 vCPU-hours."]}}